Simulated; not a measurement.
{"formula": "KNa4Br5", "space_group": "C2/m", "property": "orbital make-up of the electronic states", "method": {"name": "r²SCAN+rVV10, with Löwdin's projections of the states", "program": "our DFT code", "known_error": "In our tests on 61 crystals, our DFT code and VASP agreed within 0.05 eV on a centre and 1 point on a share nine times in ten, but another choice of orbitals often changes a share by 10 to 60% of itself, and typically moves a centre by 0.1 eV, or by 0.3 for an early metal's d and 0.7 for a metal's p."}, "notes": ["Our DFT code projects the states on free atoms' orbitals, made orthogonal by Löwdin's method, and our own script averages over energy, so counts and shares are approximate.", "A shell's centre is the mean energy of the middle 80% of its filled states, over all its element's atoms, and its marks are the means around their 10% and 90% points. Its count includes its share of the bonds, so a formally empty shell has one too.", "Energies are from the valence-band top, and states are counted down to −17 eV. A shell may have gaps between its marks, so its centre is a mean and needn't be a level. Weight in a distant band can pull a mark far out, and the centre too.", "The shares of the highest filled and the lowest empty state are means over any states that are degenerate with them. Those within 0.3 eV can differ, since a flatter band nearby can outweigh that state.", "These states are calculated without spin–orbit coupling, which would split Br 4p.", "The remaining notes are on the crystal's structure and ground state.", "The gap of a halide in r²SCAN+rVV10 is typically 25 to 35% too narrow, by our tests."], "caution": "Some of these results are doubtful; see the notes after them.", "values": {"filled_shells": {"K 3p": {"electrons_per_atom": 6.0, "centre_eV": -11.41, "lower_mark_eV": -11.7, "upper_mark_eV": -11.3}, "Br 4p": {"electrons_per_atom": 5.7, "centre_eV": -0.81, "lower_mark_eV": -1.6, "upper_mark_eV": -0.2}}, "shares_within_0.3_eV_of_the_valence_band_top_percent": {"Br 4p": 99, "the rest": 1}, "shares_within_0.3_eV_of_the_conduction_band_bottom_percent": {"Br 4p": 2, "the rest": 98}, "shares_of_the_highest_filled_state_percent": {"Br 4p": 100}, "shares_of_the_lowest_empty_state_percent": {"the rest": 100}}, "structure": {"cell": {"a": 14.152, "b": 4.249, "c": 10.49, "beta": 119.52}, "sites": [["K", "2a", 0, 0, 0], ["Na", "4i", 0.2017, 0, 0.7928], ["Na", "4i", 0.4036, 0, 0.5995], ["Br", "2c", 0, 0, 0.5], ["Br", "4i", 0.2055, 0, 0.3139], ["Br", "4i", 0.3905, 0, 0.111]], "relaxed_in": "r²SCAN+rVV10", "starting_structure": "a calculated one from the Alexandria database"}, "ground_state": {"method": "r²SCAN+rVV10", "program": "our DFT code", "energy_above_hull_meV_per_atom": 14, "magnetic_order": "none"}, "notes_on_the_results": {"notes": ["The highest energy at which K 3p holds most of the states is −11.26 eV, and the next band begins 9.25 eV above that.", "The rest of the states lies in shells that aren't named, such as most elements' outer s, or in no orbital, as between the atoms. At the conduction-band bottom it is so large that the named shells are a poor description. Most metals' empty p shells aren't projected on, so their neighbours' counts and shares take in part of that weight."]}, "run_times": {"this_property": ["Our DFT code, r²SCAN+rVV10 single point with density of states (10 atoms, 7×7×7 k-mesh, 14×14×14 k-mesh for the density of states): 75 s on 16 vCPUs (Intel Xeon)."]}}